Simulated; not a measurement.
{"formula": "Hf4NiPd", "space_group": "P4/mcc", "property": "Bader charges", "method": {"name": "r²SCAN, with Bader's analysis of the density", "program": "our DFT code", "known_error": "In our tests on over 100 crystals, our DFT code's and VASP's mean charges of an element differed by 0.01 e in the median, and by about 0.3 e at most, in perchlorates, where our DFT code's match a calculation with all the electrons."}, "notes": ["A Bader charge is not an oxidation state: in a salt it's usually smaller, and in an alloy it also counts how the atoms share the space.", "Our own script averages the atoms' charges, and gives any maximum of the density on a bond between two like atoms of a non-metal or metalloid to those atoms.", "Electrons between the atoms, as in an electride, count as an atom's unless the density has a maximum there.", "The values leave out spin–orbit coupling."], "values": {"mean_charges_e": {"Hf": 0.82, "Ni": -1.71, "Pd": -1.56}, "mean_basin_volumes_Å3": {"Hf": 18.1, "Ni": 18.2, "Pd": 21.2}}, "structure": {"cell": {"a": 6.49, "c": 5.311}, "sites": [["Hf", "8m", 0.1527, 0.3297, 0], ["Ni", "2a", 0, 0, 0.25], ["Pd", "2c", 0.5, 0.5, 0.25]], "relaxed_in": "r²SCAN", "starting_structure": "a calculated one from the Alexandria database"}, "ground_state": {"method": "r²SCAN", "program": "our DFT code", "energy_above_hull_meV_per_atom": 35, "magnetic_order": "none"}, "run_times": {"this_property": ["Our DFT code, r²SCAN single point with Bader charges (12 atoms, 384 k-points): 52 s on 4 vCPUs (AMD EPYC)."]}}